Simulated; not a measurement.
{"formula": "Na2BeB2O5", "space_group": "C2/c", "property": "Seebeck coefficient against doping and temperature", "of": {"carriers": "electrons"}, "method": {"name": "Boltzmann equation at a constant relaxation time, on HSE06's bands with spin–orbit coupling", "program": "The DFT code and BoltzTraP2 26.3.1", "known_error": "In our only tests with gaps over 1 eV in r²SCAN, on three oxides and TiCoSb, whose gaps reach 2.2 eV, it fell short of all 14 measured coefficients, typically by a third. Our tests had bands that were fitted to HSE06's levels at fewer k-points. Our checks add no k-points between the lines that a note describes, so a value can occasionally be off by several times what they show, above all where many bands cross near an edge, as in a supercell."}, "notes": ["Each mass is that of one parabolic band with as many electrons and the same conductivity or Seebeck coefficient.", "The values without an axis are for grains of all orientations side by side. In so low a symmetry the axes are the conductivity's principal ones, which are found anew at each doping and temperature.", "While one sign of carrier conducts, the coefficient depends on how the relaxation time changes with energy, and not on its length. The second set of values has scattering in proportion to the density of states, which in doped crystals missed measurements by more, nearly always falling short, and sometimes had the wrong sign.", "The highest power factor is sought among the dopings of 10¹⁷ to 10²¹ per cm³ that give the coefficient the carriers' own sign, and leave the Fermi level within 0.5 eV of the gap.", "Doping only moves the Fermi level in the static crystal's bands, which is crude at 10²¹ per cm³. Phonon drag and polarons are left out, and whether the crystal can be so doped or so heated isn't calculated.", "The remaining notes are on the crystal's structure and ground state.", "The gap in r²SCAN is typically 20 to 30% too narrow, by our tests."], "values": {"net_doping_per_cm3": [1e+18, 1e+19, 1e+20, 1e+21], "seebeck_coefficient_microvolt_per_K": {"300 K": [-419, -227, -76, null], "600 K": [-509, -313, -136, null], "900 K": [-563, -366, -179, null]}, "seebeck_coefficient_with_scattering_by_density_of_states_microvolt_per_K": {"300 K": [-375, -186, null, null], "600 K": [-463, -268, -99, null], "900 K": [-515, -318, -137, null]}, "seebeck_coefficient_by_axis_microvolt_per_K": {"best conducting": {"300 K": [-420, -228, null, null], "600 K": [-510, -314, -137, null], "900 K": [-564, -367, -181, null]}, "second": {"300 K": [-419, -227, -76, null], "600 K": [-509, -313, -135, null], "900 K": [-562, -365, -179, null]}, "third": {"300 K": [null, null, -76, null], "600 K": [-508, -312, -134, null], "900 K": [-561, -364, -177, null]}}, "conductivity_over_relaxation_time_1e18_per_ohm_m_s": {"300 K": [0.05, 0.5, 4.9, null], "600 K": [0.049, 0.49, 4.8, null], "900 K": [0.048, 0.48, 4.7, null]}, "conductivity_over_relaxation_time_by_axis_1e18_per_ohm_m_s": {"best conducting": {"300 K": [0.062, 0.62, 6.1, null], "600 K": [0.061, 0.61, 6.0, null], "900 K": [0.06, 0.6, 5.9, null]}, "second": {"300 K": [0.048, 0.48, 4.7, null], "600 K": [0.047, 0.47, 4.6, null], "900 K": [0.046, 0.46, 4.5, null]}, "third": {"300 K": [null, null, 3.9, null], "600 K": [0.04, 0.4, 3.9, null], "900 K": [0.039, 0.38, 3.8, null]}}, "fermi_level_above_the_conduction_band_bottom_eV": {"300 K": [-0.06, 0.01, 0.13, null], "600 K": [-0.18, -0.05, 0.12, null], "900 K": [-0.31, -0.13, 0.09, null]}, "conductivity_mass_in_electron_masses": {"300 K": [0.56, 0.56, 0.58, null], "600 K": [0.57, 0.57, 0.58, null], "900 K": [0.58, 0.58, 0.59, null]}, "seebeck_mass_in_electron_masses": {"300 K": [0.56, 0.56, 0.57, null], "600 K": [0.57, 0.57, 0.57, null], "900 K": [0.57, 0.57, 0.57, null]}, "highest_power_factor_over_relaxation_time_1e10_W_per_m_K2_s": {"300 K": 3.2, "600 K": 8.9, "900 K": 16}, "doping_at_that_power_factor_per_cm3": {"300 K": 4e+19, "600 K": 1e+20, "900 K": 2e+20}, "seebeck_coefficient_at_that_power_factor_microvolt_per_K": {"300 K": -129, "600 K": -131, "900 K": -134}, "gap_of_these_bands_eV": 6.76}, "structure": {"cell": {"a": 5.782, "b": 8.143, "c": 8.868, "beta": 100.28}, "sites": [["Na", "8f", 0.0148, 0.1948, 0.0749], ["Be", "4e", 0, 0.7904, 0.25], ["B", "8f", 0.1652, 0.4928, 0.6768], ["O", "4e", 0, 0.4267, 0.25], ["O", "8f", 0.1559, 0.3277, 0.6588], ["O", "8f", 0.1697, 0.0888, 0.8722]], "relaxed_in": "r²SCAN", "starting_structure": "a measured one from the Crystallography Open Database"}, "ground_state": {"method": "r²SCAN", "program": "dft", "energy_above_hull_meV_per_atom": 0, "magnetic_order": "none"}, "notes_on_the_results": {"notes": ["HSE06's levels were calculated at every k-point. A rough fit to them, from r²SCAN's bands, served only to choose the first of those k-points.", "The bands have a gap of 6.76 eV, against a gap of 5.62 eV in r²SCAN with spin–orbit coupling.", "Within 0.3 eV of their bottom, the conduction bands have minima at Γ (one valley).", "The sums count the calculated bands' states within 1.2 eV of the band edges, with BoltzTraP2's limit on the Fermi function's argument (fd._FD_XMAX) set to 60. For the second set, our script finds the mean squared velocity at each energy in bins of 0.005 meV, on up to eight randomly shifted k-meshes.", "BoltzTraP2 interpolated the bands from 553 k-points that symmetry leaves distinct, and misses further points near the edges by about 1 meV. The crystal's lattice planes lie up to 8.7 Å apart, so each k-point near a band edge was put on a line of 12 across the zone, at right angles to those planes. As a check, the sums were repeated with lines of half as many, and with a Fourier series that is smoother from one line to the next, each time with other random shifts. That changes the given tables of Seebeck coefficients and conductivities by 5% or less, with a coefficient's size taken as at least 86 μV/K and at most 500. Any that it changes by over 5%, or doesn't give, is null, as is an axis's coefficient wherever its conductivity is. So is any mass or power factor that rests on one, or itself changes by over 10%, or whose best doping isn't settled.", "A Seebeck coefficient is also null where the Fermi level would lie over 0.5 eV beyond the gap, which wasn't calculated."]}, "run_times": {"this_property": ["r²SCAN+SOC single point with band energies, 5 runs (20 atoms, 42 k-points): from 10 s (bands at 8 k-points) to 33 s (bands at 102 k-points) on 16 vCPUs (Intel Xeon), summing to 98 s.", "Gaussian-process model of a hybrid's correction to the bands, 3 runs: 1 to 2 s each on 4 vCPUs, summing to 4 s.", "HSE06+SOC single point with band energies, 2 runs (20 atoms, 18 k-points, light settings): 2.3 min (bands at 18 k-points) and 2.3 min (bands at 14 k-points) on 16 vCPUs (Intel Xeon).", "HSE06+SOC single point with band energies, 6 runs (20 atoms, 18 k-points, light settings): from 2.8 min (bands at 5 k-points) to 23 min (bands at 125 k-points) on 16 vCPUs (Intel Xeon), summing to 85 min.", "BoltzTraP2, band interpolation and Boltzmann transport, 3 runs (20 atoms, 12 bands): from 31 s (340 irreducible k-points) to 45 s (553 irreducible k-points) on 4 vCPUs (AMD EPYC), summing to 1.8 min.", "BoltzTraP2, band interpolation and search for valleys (20 atoms, 12 bands, 178 irreducible k-points): 4 s on 4 vCPUs (AMD EPYC).", "Together these used 24 vCPU-hours."]}}